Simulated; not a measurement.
{"material": "A free film of antipolar orthorhombic (Pbca) HfO2 with (210) faces, 8 layers of cations thick, at its crystal's own lattice, bare", "series": ["A free film of HfO2, about 1.5 nm thick, at its crystal's own lattice, bare. What changes is the phase and its face.", "A free film of HfO2 with faces that come from the fluorite cube's {110}, 8 layers of cations thick, at its crystal's own lattice, bare. What changes is the phase and its face.", "A free film of a compound in the phase antipolar orthorhombic (Pbca) with (210) faces, 8 layers of cations thick, at its crystal's own lattice, bare. What changes is the compound.", "A free film of antipolar orthorhombic (Pbca) HfO2 with (210) faces, at its crystal's own lattice, bare. What changes is the thickness.", "A free film of antipolar orthorhombic (Pbca) HfO2 with (210) faces, 8 layers of cations thick, at its crystal's own lattice, with both faces ended alike. What changes is the ending."], "method": "Plane-wave PAW DFT in VASP 6.6.1, with static nuclei and a 600 eV cutoff, on a neutral periodic film of Hf32O64 with 14 Å of vacuum and a dipole correction. It was cut from the crystal's r²SCAN+rVV10 structure (indexed on a cell of 9.976, 5.215 and 5.042 Å at 90.0°, 90.0° and 90.0°), with a face of 5.042 × 14.434 Å at 90.0°. Energies are on a 2×1 k-mesh that is shifted off Γ. Levels are on a 2×2 one with Γ, which can miss a band's edge, and so are HSE06's energies, as differences from r²SCAN+rVV10's. One-shot HSE06 is HSE06's energy and levels on r²SCAN+rVV10's orbitals, without self-consistency. There is no vibrational energy, substrate or electrode. The learned potential PET-MAD, with an electrostatic term of ours, relaxed 624 arrangements of a face on 2 cuts of the crystal, with the inside held, and then 33 whole films. It also relaxed 4 starts made from the forms that like films take at another thickness or strain, in a smaller cell or in a like compound. With steps from PET-MAD, r²SCAN+rVV10 relaxed 1 structure. No larger cell was searched, and no other phase unless this film or a like one fell into it. Every atom was free, with no symmetry. The other functionals' values are single points on that structure and on its crystal's. By our own marks, a film keeps its phase if at most a twentieth of its middle layers' bonds break, as few are new, and as vectors they lie within 0.35 Å of the crystal's on average. A bond that moves by over 1.2 Å counts as broken.", "known_errors": ["r²SCAN+rVV10's bare surface energies, as means over Wulff shapes, against 17 measured on oxides, nearly all by calorimetry on powders: 28% off on average (our mark is 25%), and 7 are too large in size; the changes between them are 79% off (mark 50%), and 37 of 49 go the right way. This missed our marks. The measurements disagree too: monoclinic ZrO2 has 3.45 J/m² by its heat of solution (Radha et al., 2009), and 1.93 by that of adsorbing water (Drazin and Castro, 2015).", "r²SCAN+rVV10's shifts of the outer atoms, against 18 from diffraction on TiO2, Al2O3, MgO and ZnO: 64% off on average (our mark is 40%), and 12 are too large in size; 16 of 18 have the right sign. This missed our marks.", "The crystals' ionisation energies in HSE06, one-shot or self-consistent, against 9 from photoemission on oxides and GaN: 7% off on average (our mark is 10%), and 3 are too large in size; the changes between them are 71% off (mark 50%), and 24 of 27 go the right way. This missed our marks.", "A search with twice the effort, from another seed, found a lower form, by over 0.02 J/m², in 0 of 40 bare films that keep their phase. The largest gain was 0.00 J/m², or 0% of their mean surface energy.", "The records give the forms so found, but a film with no such start may have missed as much.", "In PBEsol, Quantum ESPRESSO's energies for each area differ from VASP's by 1.1% on average, in 82 of our bare films.", "On average over the 348 of our bare HfO2 films that had both, one-shot HSE06 differs from self-consistent HSE06 by 0.3% in the energy for each area, +0.05 eV (+0.6%) in the ionisation energy and +0.13 eV (+2.5%) in the gap.", "Another code, our DFT code, with its own PAW files, puts the polar, antipolar and tetragonal crystals' r²SCAN+rVV10 energies over the monoclinic's within 2.1 meV per cation of VASP's, and within 3.5%."], "thickness_at_the_crystal's_density_nm": 1.44, "r²SCAN+rVV10_phase": "Of the 156 bonds that its middle has as cut, it has broken 0, and it has made 0 new. As vectors they lie 0.08 Å from the crystal's. The coordination there is 6.9. So it keeps its phase.", "energies": {"about": "The film's energy over that of its crystal, for the area of its two faces, so it's their mean.", "surface_energy_J_per_m2": {"r²SCAN+rVV10": 2.061, "r²SCAN": 1.804, "PBEsol": 1.663, "LDA": 1.859, "one-shot HSE06": 1.65, "spread_as_percent_of_the_main_value": 20}, "the_compound's_usual_phase": "monoclinic (P2₁/c)", "the_film's_energy_over_that_phase's_crystal_meV_per_cation": {"r²SCAN+rVV10": 609.1, "r²SCAN": 556.3, "PBEsol": 514.4, "LDA": 556.6, "one-shot HSE06": 525.3}, "its_own_crystal's_part_of_that_meV_per_cation": {"r²SCAN+rVV10": 24.0, "r²SCAN": 44.1, "PBEsol": 42.3, "LDA": 28.9, "one-shot HSE06": 56.9}}, "r²SCAN+rVV10_stress": {"about": "The film's stress beyond its crystal's, as the mean of its two faces. It's positive where a face would shrink, and x is along the cell's first axis.", "surface_stress_N_per_m": {"xx": -2.89, "yy": 0.8, "xy": 0.0}}, "levels_eV": {"the_top's_vacuum_over_the_bottom's": {"r²SCAN+rVV10": 0.0, "r²SCAN": 0.0, "PBEsol": 0.0, "LDA": 0.0}, "about_the_edges": "Against the vacuum beside each face. The film's own edges are its last filled and first empty levels, wherever in the film they lie. The crystal's edges are those of the bulk, placed by the mean potential at the middle layers' cations, so they leave out surface states and confinement.", "the_film's_own_edges": {"r²SCAN+rVV10": {"top": {"ionisation_energy": 5.91, "electron_affinity": 1.64}, "bottom": {"ionisation_energy": 5.91, "electron_affinity": 1.64}, "gap": 4.27}, "one-shot HSE06": {"top": {"ionisation_energy": 6.67, "electron_affinity": 1.42}, "bottom": {"ionisation_energy": 6.67, "electron_affinity": 1.42}, "gap": 5.25}}, "the_crystal's_edges": {"r²SCAN+rVV10": {"top": {"ionisation_energy": 6.39, "electron_affinity": 1.47}, "bottom": {"ionisation_energy": 6.39, "electron_affinity": 1.47}, "gap": 4.92}, "one-shot HSE06": {"top": {"ionisation_energy": 7.15, "electron_affinity": 0.97}, "bottom": {"ionisation_energy": 7.15, "electron_affinity": 0.97}, "gap": 6.18}}}, "r²SCAN+rVV10_structure": {"about": "Coordinations are Hoppe's effective ones, with their weighted bond lengths. An anion's charge is Bader's, with its hydrogens'. A face's anions are those down to 1.2 Å under its outer layer of cations.", "space_group_within_0.05_A": "P2_1/c", "its_cut_leaves_two_like_faces": true, "the_crystal": {"coordination": 6.9, "bond_A": 2.132, "bader_charge_e": 2.66, "anions": ["8 O on 3 cations at 2.10 Å, -1.33 e", "8 O on 4 cations at 2.17 Å, -1.34 e"]}, "layers_of_cations_from_the_top": {"coordination": [5.3, 6.7, 6.9, 6.9, 6.9, 6.9, 6.7, 5.3], "bond_A": [2.061, 2.128, 2.127, 2.132, 2.132, 2.127, 2.128, 2.061], "bader_charge_e": [2.57, 2.64, 2.66, 2.66, 2.66, 2.66, 2.65, 2.57]}, "spacings_between_them_A": [1.272, 2.228, 1.466, 2.116, 1.466, 2.227, 1.272], "their_changes_from_the_crystal's_percent": [-17.9, 8.3, -5.3, 2.9, -5.3, 8.3, -17.9], "each_face's_anions_and_any_foreign_ones_inside": {"top": ["2 O on 2 cations at 1.99 Å, -1.25 e", "8 O on 3 cations at 2.10 Å, -1.31 e"], "bottom": ["2 O on 2 cations at 1.99 Å, -1.25 e", "8 O on 3 cations at 2.10 Å, -1.31 e"]}, "cell_A": [[5.042, 0.0, 0.0], [0.0, 14.434, 0.0], [0.0, 0.0, 26.9]], "fractional_positions": {"O": "0.0028 0.3490 0.7402; 0.5005 0.8490 0.7402; 0.0986 0.5445 0.7396; 0.4048 0.0446 0.7396; 0.5204 0.3626 0.7375; 0.9830 0.8626 0.7375; 0.6021 0.6099 0.7204; 0.9012 0.1099 0.7204; 0.1157 0.7155 0.6950; 0.3876 0.2155 0.6950; 0.5036 0.4684 0.6623; 0.9995 0.9683 0.6623; 0.6158 0.7727 0.6592; 0.8874 0.2727 0.6592; 0.9992 0.4644 0.6587; 0.5039 0.9644 0.6587; 0.0012 0.6135 0.6096; 0.5017 0.1135 0.6096; 0.3792 0.3069 0.6073; 0.1238 0.8068 0.6073; 0.5020 0.6211 0.6053; 0.0009 0.1211 0.6052; 0.8726 0.3692 0.5725; 0.6303 0.8692 0.5725; 0.3731 0.4741 0.5607; 0.1298 0.9741 0.5606; 0.9985 0.2226 0.5280; 0.5044 0.7225 0.5280; 0.8730 0.5404 0.5273; 0.6299 0.0404 0.5273; 0.4970 0.2290 0.5254; 0.0058 0.7290 0.5254; 0.5057 0.3768 0.4746; 0.9970 0.8768 0.4746; 0.3728 0.5654 0.4727; 0.1298 0.0654 0.4726; 0.0042 0.3832 0.4719; 0.4984 0.8832 0.4719; 0.8729 0.6317 0.4394; 0.6297 0.1317 0.4393; 0.3724 0.7366 0.4275; 0.1302 0.2365 0.4275; 0.0017 0.4847 0.3948; 0.5008 0.9846 0.3947; 0.6236 0.2989 0.3927; 0.8789 0.7989 0.3926; 0.5009 0.4923 0.3904; 0.0015 0.9923 0.3903; 0.4987 0.6414 0.3413; 0.0037 0.1414 0.3413; 0.1155 0.3330 0.3408; 0.3869 0.8330 0.3408; 0.0031 0.6374 0.3377; 0.4993 0.1374 0.3377; 0.6154 0.3902 0.3050; 0.8870 0.8902 0.3050; 0.1015 0.4959 0.2796; 0.4007 0.9959 0.2796; 0.4827 0.2432 0.2625; 0.0197 0.7432 0.2625; 0.5979 0.5612 0.2604; 0.9043 0.0612 0.2604; 0.5023 0.7568 0.2598; 0.0002 0.2568 0.2598", "Hf": "0.7505 0.7431 0.7249; 0.7528 0.2431 0.7249; 0.7748 0.4726 0.7229; 0.7285 0.9726 0.7229; 0.2582 0.3498 0.6782; 0.2450 0.8498 0.6782; 0.2520 0.5868 0.6751; 0.2512 0.0869 0.6751; 0.7443 0.4961 0.5969; 0.7587 0.9961 0.5969; 0.7431 0.2342 0.5908; 0.7598 0.7342 0.5908; 0.2485 0.6075 0.5418; 0.2543 0.1075 0.5418; 0.2461 0.3480 0.5368; 0.2568 0.8480 0.5368; 0.7460 0.7578 0.4632; 0.7567 0.2577 0.4632; 0.7483 0.4982 0.4582; 0.7543 0.9982 0.4581; 0.2596 0.3716 0.4092; 0.2430 0.8716 0.4092; 0.2440 0.6097 0.4031; 0.2585 0.1097 0.4031; 0.7515 0.5189 0.3249; 0.7509 0.0189 0.3249; 0.7577 0.7559 0.3218; 0.7447 0.2559 0.3218; 0.2742 0.6331 0.2771; 0.2282 0.1332 0.2771; 0.2502 0.3627 0.2751; 0.2522 0.8627 0.2751"}}, "run_times": ["a crystal's r²SCAN+rVV10 relaxation in VASP, with steps from PET-MAD, 2 runs (12 to 24 atoms): 473 to 482 s each on 16 vCPUs (AMD EPYC).", "a search of the faces with the learned potential PET-MAD, 3 runs (96 atoms): 353 to 778 s each on 16 vCPUs (AMD EPYC).", "a film's r²SCAN+rVV10 relaxation in VASP, with steps from PET-MAD (96 atoms): 719 s on 32 vCPUs (Intel Xeon).", "relaxations with the learned potential PET-MAD, 2 runs (96 atoms): 31 to 52 s each on 8 vCPUs (AMD EPYC).", "a film's single points in VASP, in r²SCAN+rVV10, r²SCAN, PBEsol and the LDA, with Bader's charges by critic2 (96 atoms): 1,874 s on 32 vCPUs (AMD EPYC).", "a film's one-shot HSE06 single point in VASP, after one in r²SCAN+rVV10 (96 atoms): 2,486 s on 32 vCPUs (AMD EPYC).", "a crystal's single points in VASP, in r²SCAN+rVV10, r²SCAN, PBEsol and the LDA, with Bader's charges by critic2, 3 runs (12 to 24 atoms): 176 to 404 s each on 16 vCPUs (AMD EPYC).", "a crystal's one-shot HSE06 single point in VASP, after one in r²SCAN+rVV10, 2 runs (24 atoms): 238 to 648 s each on 16 vCPUs (AMD EPYC).", "a crystal's one-shot HSE06 single point in VASP, after one in r²SCAN+rVV10 (12 atoms): 135 s on 8 vCPUs (AMD EPYC)."]}